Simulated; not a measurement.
{"formula": "Fe2RuIr6", "space_group": "P-1", "property": "plasma frequency and Fermi velocity", "method": {"name": "r²SCAN", "program": "The DFT code and BoltzTraP2 26.3.1", "known_error": "In our tests on 28 metals, its plasma frequencies missed the measured ones by 13% in the median and were mostly too high, most of all in the magnets Fe and FeSn, at 1.7 and 2.6 times the measured."}, "notes": ["These are the figures of the magnetic order that is given, and can change much with that order.", "The remaining notes are on the crystal's structure and ground state.", "r²SCAN puts the magnetic metals Cr, Fe and Co too low in energy beside many of their compounds, so one that has been made can seem unstable, most of all where that element is among its competing phases.", "r²SCAN can give a metal moments that are too large, or that the real one lacks, and can choose the wrong order."], "caution": "Some of these results are doubtful; see the notes after them.", "values": {"plasma_frequency_eV": null, "rms_fermi_velocity_1e5_m_per_s": null, "resistivity_times_mean_free_path_1e-16_ohm_m2": null}, "structure": {"cell": {"a": 4.68, "b": 4.663, "c": 6.726, "alpha": 76.4, "beta": 83.27, "gamma": 59.99}, "sites": [["Fe", "2i", 0.3317, 0.5587, 0.3329], ["Ru", "1a", 0, 0, 0], ["Ir", "2i", 0.0019, 0.7768, 0.6644], ["Ir", "2i", 0.3343, 0.3357, 0.9942], ["Ir", "2i", 0.3372, 0.1118, 0.6656]], "relaxed_in": "r²SCAN", "starting_structure": "a calculated one from the Alexandria database"}, "ground_state": {"method": "r²SCAN", "program": "dft", "energy_above_hull_meV_per_atom": 74, "magnetic_order": "antiferromagnetic"}, "notes_on_the_results": {"notes": ["The sums over the Fermi surface are at 300 K, without spin–orbit coupling. The plasma frequency is Drude's, unscreened. All electrons are taken to have one mean free path λ, which isn't calculated. Correlations that make electrons heavier are left out. The figures below failed a check, so they are only a guide, and aren't given as values.", "The plasma frequency is 2.76 eV at 11° from [111], 2.54 at 2° from [01−1] and 2.48 at 16° from [1−10], with a root mean square of 2.59. The root-mean-square velocity is 1.89 × 10⁵ m/s. On their own k-mesh, these sums have 0.99 states per eV and atom at the Fermi level.", "The resistivity times λ is 14.3 × 10⁻¹⁶ Ω m² at 4° from [111], 15.4 at 9° from [01−1] and 16.4 at 8° from [1−10], with a harmonic mean of 15.3.", "These figures aren't quite converged: between the two densest k-meshes that were used, the lowest, the middle and the highest plasma frequency differ by 0.10, 0.10 and 0.16 eV, and their root mean square by 5%.", "These figures fail our check of the slopes at some points, where the interpolated ones are about 7% too shallow."]}, "run_times": {"this_property": ["r²SCAN single point with band energies, 51 runs (18 atoms, 396 k-points, spin-polarised): from 74 s (bands at 226 k-points) to 2.8 min (bands at 348 k-points) on 16 vCPUs (AMD EPYC), summing to 1.9 h.", "BoltzTraP2, band interpolation and Boltzmann transport, 3 runs (18 atoms): from 6 s (28 bands, 152 irreducible k-points) to 12 s (30 bands, 1,204 irreducible k-points) on 4 vCPUs (AMD EPYC), summing to 25 s.", "BoltzTraP2, band interpolation and Boltzmann transport, 2 runs (18 atoms, 30 bands): 80 s (3,530 irreducible k-points) and 6.6 min (10,082 irreducible k-points) on 32 vCPUs (AMD EPYC).", "Together these used 34 vCPU-hours."]}}